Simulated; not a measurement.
{"formula": "InSe", "space_group": "P6_3/mmc", "property": "core-level shift in X-ray photoemission", "of": {"line": "In 3d", "reference": "indium, in space group 139"}, "method": {"name": "r²SCAN without spin–orbit coupling, with a core electron taken out of one atom in a supercell of 72 atoms, and the valence electrons relaxed (ΔSCF). Our own script subtracts the reference crystal's result", "program": "VASP 6.6.1, with our DFT code and pydefect 0.10.1 for a charged supercell's images", "known_error": "In our tests on 31 lines of mostly covalent crystals with a gap and no oxygen or halogen, it missed the measured shifts by 0.3 eV on average, usually too high, and by about 0.9 in diamond, AlN and ZnS, while in ionic oxides most shifts were about 1 eV too high."}, "notes": ["The hole leaves the supercell charged. The screening part includes a correction of +0.21 eV for its periodic images, with the electrons' permittivity of 6.8 to 7.2 that our DFT code gives in r²SCAN.", "Counted from the valence band's top, as the known error's measurements of such crystals are too, a shift tells as much of that top as of the atom's charge. Counted from the Fermi level, as most spectra are, the line would lie higher by up to that top's real distance from the conduction band. The top is r²SCAN's, whose error differs between kinds of state, so a small shift between two crystals with unlike tops may be the functional's.", "A positive shift is a higher binding energy than the reference's. The initial-state part is from the level's depth in the ground state, and the screening part is positive where the hole is screened less well than in the reference. Satellites, vibrations and surfaces are left out.", "The level's depth is from the crystal's own cell, and the screening part from two runs of the supercell with the same settings, with the hole and without. There the hole's atom is a species of its own, and the others may have softer PAW files.", "The reference was calculated at its measured structure."], "caution": "The crystal's structure or ground state is in some doubt; see the notes after the results.", "values": {"binding_energy_from_the_valence_band_top_eV": 444.42, "binding_energy_shift_eV": 0.52, "initial_state_part_eV": -0.27, "screening_part_eV": 0.79, "counted_from": "the valence band's top", "reference_counted_from": "the Fermi level"}, "structure": {"cell": {"a": 4.017, "c": 16.931}, "sites": [["In", "4f", "1/3", "2/3", 0.1677], ["Se", "4f", "1/3", "2/3", 0.5928]], "relaxed_in": "r²SCAN+rVV10", "starting_structure": "a calculated one from the Materials Project"}, "ground_state": {"method": "r²SCAN+rVV10", "program": "our DFT code", "energy_above_hull_meV_per_atom": 0, "magnetic_order": "none"}, "notes_on_the_results": {"notes": ["The remaining notes are on the crystal's structure and ground state.", "At its size, the gap in r²SCAN+rVV10 is typically 20 to 40% too narrow, by our tests, and can be under half the real one."]}, "run_times": {"this_property": ["Our DFT code, r²SCAN DFPT permittivity and Born charges with their ground state (8 atoms, 243 k-points, further k-points of its own for the field's response): 22 s on 16 vCPUs (AMD EPYC).", "pydefect, image-charge correction: 2 s on 4 vCPUs (AMD EPYC).", "Its runs, timed or not, include those on its reference."]}}